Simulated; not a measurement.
{"formula": "Ba3SrSi2O8", "space_group": "P-3m1", "property": "Seebeck coefficient against doping and temperature", "of": {"carriers": "holes"}, "method": {"name": "Boltzmann equation at a constant relaxation time, on r²SCAN's bands with spin–orbit coupling", "program": "The DFT code and BoltzTraP2 26.3.1", "known_error": "In our only tests with gaps over 1 eV in r²SCAN, on three oxides and TiCoSb, whose gaps reach 2.2 eV, it fell short of all 14 measured coefficients, typically by a third."}, "notes": ["BoltzTraP2 interpolated the bands from 73 k-points that symmetry leaves distinct, and misses further points near the edges by about 1 meV.", "Each mass is that of one parabolic band with as many holes and the same conductivity or Seebeck coefficient.", "The values without an axis are for grains of all orientations side by side.", "While one sign of carrier conducts, the coefficient depends on how the relaxation time changes with energy, and not on its length. The second set of values has scattering in proportion to the density of states, which in doped crystals missed measurements by more, nearly always falling short, and sometimes had the wrong sign.", "Doping only moves the Fermi level in the static crystal's bands, which is crude at 10²¹ per cm³. Phonon drag and polarons are left out, and whether the crystal can be so doped or so heated isn't calculated.", "The remaining notes are on the crystal's structure and ground state.", "The gap in r²SCAN is typically 20 to 30% too narrow, by our tests."], "caution": "Some of these results are doubtful; see the notes after them.", "structure": {"cell": {"a": 5.871, "c": 7.515}, "sites": [["Ba", "1a", 0, 0, 0], ["Ba", "2d", "1/3", "2/3", 0.3234], ["Sr", "1b", 0, 0, 0.5], ["Si", "2d", "1/3", "2/3", 0.7869], ["O", "2d", "1/3", "2/3", 1.0009], ["O", "6i", 0.1833, 0.8167, 0.7046]], "relaxed_in": "r²SCAN", "starting_structure": "a calculated one, made by putting other elements into a structure from the Materials Project or the Crystallography Open Database and relaxing it with the learned potential PET-OMat"}, "values": {"net_doping_per_cm3": [1e+18, 1e+19, 1e+20, 1e+21], "seebeck_coefficient_microvolt_per_K": {"300 K": [746, 547, 351, 165], "600 K": [814, 616, 417, 220], "900 K": [848, 650, 451, 253]}, "seebeck_coefficient_with_scattering_by_density_of_states_microvolt_per_K": {"300 K": [639, 441, 252, 111], "600 K": [761, 563, 366, 180], "900 K": [814, 615, 418, 223]}, "seebeck_coefficient_by_axis_microvolt_per_K": {"a": {"300 K": [728, 530, 335, 153], "600 K": [816, 618, 420, 227], "900 K": [863, 665, 467, 271]}, "c": {"300 K": [756, 558, 362, 172], "600 K": [812, 614, 415, 216], "900 K": [839, 640, 442, 242]}}, "conductivity_over_relaxation_time_1e18_per_ohm_m_s": {"300 K": [0.0063, 0.062, 0.62, 5.6], "600 K": [0.0044, 0.044, 0.44, 4.1], "900 K": [0.0033, 0.033, 0.33, 3.1]}, "conductivity_over_relaxation_time_by_axis_1e18_per_ohm_m_s": {"a": {"300 K": [0.0037, 0.036, 0.36, 3.0], "600 K": [0.0024, 0.024, 0.24, 2.2], "900 K": [0.0019, 0.019, 0.19, 1.8]}, "c": {"300 K": [0.011, 0.11, 1.1, 11], "600 K": [0.0084, 0.084, 0.83, 7.9], "900 K": [0.0062, 0.062, 0.61, 5.8]}}, "fermi_level_below_the_valence_band_top_eV": {"300 K": [-0.15, -0.09, -0.03, 0.04], "600 K": [-0.37, -0.25, -0.13, -0.01], "900 K": [-0.62, -0.44, -0.26, -0.07]}, "conductivity_mass_in_electron_masses": {"300 K": [4.5, 4.5, 4.6, 5.1], "600 K": [6.4, 6.4, 6.4, 6.9], "900 K": [8.5, 8.5, 8.5, 9.0]}, "seebeck_mass_in_electron_masses": {"300 K": [7.0, 7.1, 7.1, 7.0], "600 K": [6.0, 6.0, 6.0, 5.7], "900 K": [5.2, 5.2, 5.2, 5.0]}, "highest_power_factor_over_relaxation_time_1e10_W_per_m_K2_s": {"300 K": 15, "600 K": 20, "900 K": 20}, "doping_at_that_power_factor_per_cm3": {"300 K": 9e+20, "600 K": 1e+21, "900 K": 1e+21}, "seebeck_coefficient_at_that_power_factor_microvolt_per_K": {"300 K": 171, "600 K": 220, "900 K": 253}, "gap_of_these_bands_eV": 5.27}, "ground_state": {"method": "r²SCAN", "program": "dft", "energy_above_hull_meV_per_atom": 43, "magnetic_order": "none"}, "notes_on_the_results": {"notes": ["The bands have a gap of 5.27 eV, against a gap of 5.29 eV without spin–orbit coupling.", "Within 0.3 eV of their top, the valence bands have maxima at Γ (one valley), at K (2 valleys, 0.03 eV lower), at Γ (one valley, 0.04 eV lower), at M (3 valleys, 0.14 eV lower) and further off at other points. Valleys with a barrier of under 15 meV between them count as one.", "The highest power factor is sought among the dopings of 10¹⁷ to 10²¹ per cm³ that give the coefficient the carriers' own sign, and leave the Fermi level within 0.5 eV of the gap. At 600 and 900 K it is still rising at one of those limits."]}, "run_times": {"this_property": ["r²SCAN+SOC single point with band energies, 3 runs (14 atoms, 48 k-points): from 10 s (bands at 11 k-points) to 29 s (bands at 59 k-points) on 16 vCPUs (Intel Xeon), summing to 53 s.", "BoltzTraP2, band interpolation and Boltzmann transport (14 atoms, 16 bands, 73 irreducible k-points): 7 s on 4 vCPUs (AMD EPYC).", "BoltzTraP2, band interpolation and search for valleys (14 atoms, 16 bands, 73 irreducible k-points): 3 s on 4 vCPUs (AMD EPYC).", "Together these used 15 vCPU-minutes."]}}